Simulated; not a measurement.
{"formula": "KLi2Np3S8", "space_group": "R3m", "property": "relaxed structure and formation energy", "method": {"name": "r²SCAN+rVV10", "program": "dft", "known_error": "On compounds of Pa to Cm in our tests, with or without rVV10, it missed over 50 measured formation enthalpies by 0.07 to 0.08 eV per atom and 147 volumes by 2.2% on average."}, "notes": ["A learned potential took the relaxation's first steps, and DFT finished it. No distortion of lower symmetry was looked for, except any that an order of spins or orbitals brings, so the crystal may be unstable against one.", "The values with spin–orbit coupling rest on a further run, with no atom moved and the spins started along c. All the others leave it out. With Pa to Cm we haven't tested the coupling's effect on the formation energy against measurement, and it can differ much between functionals and between programs.", "The hull is built from a list of measured and predicted phases of these elements, in the same method. Most of those were relaxed by a learned potential and then loosely by DFT, which in a few left the potential's cell as it was.", "In our tests the cohesive energies of Th to Cm missed by up to 1 eV per atom.", "A label such as Li1 counts that element's sites, in the structure's order.", "The formation energy is relative to bcc K, bcc Li, α-Np and orthorhombic S₈.", "Our list of phases has no other structure of this formula, so none was compared.", "A partly filled 5f shell has several states in r²SCAN, and a calculation can end in one that is up to 0.1 eV per atom above the lowest, with another gap and another ranking of the magnetic orders.", "The moments on neptunium are the spins alone, without the orbital moment, which opposes the spin and is usually as large or larger. The real moments on neptunium, and their order, may be quite different, or they may vanish.", "Neptunium has no stable isotope, so this crystal is radioactive.", "With spin–orbit coupling a gap in r²SCAN+rVV10 is usually too narrow, so it needn't be nearer the real one than the gap without.", "r²SCAN+rVV10 can choose the wrong magnetic order, or give one to a crystal that really has none."], "caution": "Some of these results are doubtful; see the notes after them.", "structure": {"cell": {"a": 8.245, "c": 17.692}, "sites": [["K", "3a", 0, 0, 0], ["Li", "3a", 0, 0, 0.186], ["Li", "3a", 0, 0, 0.5603], ["Np", "9b", 0.1691, 0.8309, 0.3985], ["S", "3a", 0, 0, 0.322], ["S", "3a", 0, 0, 0.8117], ["S", "9b", 0.1362, 0.8638, 0.6489], ["S", "9b", 0.1723, 0.8277, 0.1366]], "relaxed_in": "r²SCAN+rVV10", "before_relaxation": {"source": "a calculated one from the Alexandria database", "space_group": "R3m", "cell": {"a": 8.225, "c": 18.481}, "sites": [["K", "3a", 0, 0, 0], ["Li", "3a", 0, 0, 0.2116], ["Li", "3a", 0, 0, 0.5875], ["Np", "9b", 0.1675, 0.8325, 0.4266], ["S", "3a", 0, 0, 0.3513], ["S", "3a", 0, 0, 0.8329], ["S", "9b", 0.1347, 0.8653, 0.6821], ["S", "9b", 0.1752, 0.8248, 0.1642]]}}, "values": {"formation_energy_eV_per_atom": -1.585, "energy_above_hull_meV_per_atom": 125, "cohesive_energy_eV_per_atom": 4.69, "band_gap_eV": 0.58, "gap_is_direct": false, "least_direct_gap_eV": 0.6, "density_g_per_cm3": 4.88, "volume_Å3_per_atom": 24.8, "magnetic_order": "ferromagnetic", "kind_of_order_is_decided_in_this_method": false, "net_moment_μB_per_formula_unit": 8.0, "formation_energy_with_spin_orbit_eV_per_atom": -1.585, "band_gap_with_spin_orbit_eV": 0.46, "dimensions_of_bonding": 3, "is_polar": true, "nearest_neighbours_Å": {"Li–S": 2.41, "Np–S": 2.62, "K–S": 2.83}, "neighbours": {"K": "7 S (3 at 2.83, 1 at 3.33 and 3 at 3.45 Å) and 1 Li at 3.29 Å", "Li1": "4 S (1 at 2.41 and 3 at 2.61 Å) [LiS₄ tetrahedron]", "Li2": "6 S (3 at 2.50 and 3 at 2.80 Å) [LiS₆ octahedron, uneven bonds, angles 85 to 92°]", "Np": "6 S at 2.62 to 2.77 Å [NpS₆ octahedron, angles 80 to 101°]", "S1": "1 Li at 2.41 Å and 3 Np at 2.77 Å", "S2": "3 Np at 2.74 Å and 1 K at 3.33 Å", "S3": "1 Li at 2.50 Å, 2 Np at 2.62 Å and 1 K at 2.83 Å", "S4": "2 Li at 2.61 and 2.80 Å, 2 Np at 2.68 Å and 1 K at 3.45 Å"}, "shortest_distances_of_other_pairs_Å": {"Li–Np": 3.74}, "lowest_mixture_of_other_formulas": [{"formula": "KNp2S6", "space_group": "Immm", "share_of_atoms": 0.409, "formation_energy_eV_per_atom": -1.556, "structure_is_by_analogy": true}, {"formula": "Np3S5", "space_group": "Pnma", "share_of_atoms": 0.26, "formation_energy_eV_per_atom": -2.07, "structure_is_from": "the Materials Project"}, {"formula": "Li2S", "space_group": "Fm-3m", "share_of_atoms": 0.175, "formation_energy_eV_per_atom": -1.511, "structure_is_from": "the Materials Project"}, {"formula": "KLiNpS3", "space_group": "Cmcm", "share_of_atoms": 0.156, "formation_energy_eV_per_atom": -1.739, "structure_is_from": "OQMD"}], "energy_above_that_mixture_meV_per_atom": 125}, "notes_on_the_results": {"notes": ["The crystal's relaxation moved far from the starting structure.", "Through its 4 S, Li1 shares corners with 3 Li (Li–S–Li 126°) and 9 Np. Through its 6 S, Li2 shares edges with 6 Np, and corners with 3 Li (Li–S–Li 126°). Through its 6 S, Np shares edges with 2 Li and 4 Np, and corners with 3 Li. That count leaves out K.", "The magnetic order is undecided, since an order that lay near or below parallel spins in rougher runs has no final run on this structure.", "A distortion to a lower symmetry strains the crystal by up to 0.5% and shifts atoms by up to 0.08 Å, which is averaged out in the structure that is given. Before that averaging, 2/3 of Np has 6 S at 2.63 to 2.78 Å and 1/3 has 6 S at 2.57 to 2.75 Å.", "The band gap is indirect, from the zone-boundary point k = (0, 0, 1.5) to a point near k = (0.39, 0.21, 0.43). Both edges of the gap belong to the majority spin. The least direct gap within one spin lies at the zone-boundary point k = (0.5, 0, 0.5). r²SCAN puts the filled 5f levels of neptunium too high and the empty ones too low, so the real gap may be much wider than r²SCAN's. Here k is in the reciprocal axes of the conventional cell.", "Spin–orbit coupling changes the gap by at most a third, and on average narrows the direct gaps by under a third of the least one, so the bands are taken not to be inverted by it."]}, "run_times": {"relaxation_and_ground_state": ["The learned potential PET-OMat, first guess at the structure, which DFT may not use (14 atoms): 8 s on 4 vCPUs (AMD EPYC).", "r²SCAN+rVV10 single point, 2 runs (14 atoms): 55 s (175 k-points, light settings) and 1.9 min (3×3×3 k-mesh, spin-polarised) on 4 vCPUs (Intel Xeon).", "r²SCAN+rVV10 single point, 16 runs (spin-polarised): from 54 s (14 atoms, 175 k-points, light settings) to 20 min (28 atoms, 60 k-points) on 16 vCPUs, summing to 2.0 h.", "r²SCAN+rVV10 single point, 3 runs (spin-polarised, light settings): from 8.0 min (28 atoms, 108 k-points) to 17 min (56 atoms, 64 k-points) on 32 vCPUs (AMD EPYC), summing to 34 min.", "r²SCAN+rVV10 relaxation, 4 runs (spin-polarised): from 6.9 min (14 atoms, 5×5×5 k-mesh, 9 steps) to 25 min (28 atoms, 60 k-points, 2 steps) on 16 vCPUs, summing to 67 min.", "r²SCAN+rVV10 single point, with its SCF unconverged (56 atoms, 64 k-points, spin-polarised, light settings): 16 min on 16 vCPUs (Intel Xeon).", "r²SCAN+rVV10 single point with band energies, 4 runs (14 atoms, spin-polarised): from 3.1 min (36 k-points, bands at 15 k-points) to 11 min (5×5×5 k-mesh, bands at 45 k-points) on 16 vCPUs (Intel Xeon), summing to 33 min.", "r²SCAN+rVV10+SOC single point with band energies, 2 runs (14 atoms, 36 k-points): 9.3 min (bands at 15 k-points) and 41 min (with a search for the band edges over many further k-points) on 16 vCPUs (Intel Xeon).", "Together these used 95 vCPU-hours."]}}